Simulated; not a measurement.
{"formula": "TlFeCl3", "space_group": "C2/m", "property": "altermagnetism and spin splitting", "method": {"name": "r²SCAN+U+rVV10 (U = 2.5 eV on Fe)", "program": "our DFT code", "known_error": "Its classing of a given order agreed with a second analysis for all 137 antiferromagnets in our tests, so it is as sure as the calculated order and structure."}, "notes": ["The values leave out spin–orbit coupling.", "The remaining notes are on the crystal's structure and ground state.", "In our tests on five chlorides and bromides, the gap in r²SCAN with a U was up to 1.5 eV too narrow.", "r²SCAN+U+rVV10 can choose the wrong magnetic order, or give one to a crystal that really has none."], "caution": "The crystal's structure or ground state is in some doubt; see the notes after the results.", "structure": {"cell": {"a": 12.257, "b": 9.582, "c": 4.681, "beta": 91.28}, "sites": [["Tl", "4i", 0.2108, 0, 0.2399], ["Fe", "4g", 0, 0.3216, 0], ["Cl", "4i", 0.3956, 0, 0.7609], ["Cl", "8j", 0.1274, 0.2083, 0.7443]], "relaxed_in": "r²SCAN+U+rVV10 (U = 2.5 eV on Fe)", "starting_structure": "a calculated one from the Open Quantum Materials Database"}, "values": {"is_altermagnet": false, "largest_spin_moment_within_a_sphere_μB": 3.47}, "ground_state": {"method": "r²SCAN+U+rVV10", "program": "our DFT code", "energy_above_hull_meV_per_atom": 77, "magnetic_order": "antiferromagnetic"}, "repeats": [{"of": "an analysis of altermagnetism", "report": ["VASP calculated it again in r²SCAN+U+rVV10, from its magnetic order and with no atom moved. The largest moment in an atom's sphere is 3.50 μB, where it was 3.47.", "Spin symmetry: it isn't an altermagnet, since a translation takes one spin's atoms to the other's, which makes the two spins' bands the same at every k-point. None of the orders that the ground state searched is one.", "VASP made no search of its own for magnetic orders."], "run_times": {"this_calculation": ["Our DFT code, r²SCAN+U+rVV10 single point, 3 runs (20 atoms, spin-polarised): from 8 s (3×3×3 k-mesh) to 46 s (64 k-points) on 16 vCPUs, summing to 74 s.", "Our DFT code, r²SCAN+U+rVV10 single point, 2 runs (20 atoms, 8 k-points, spin-polarised, light settings): 9 to 10 s each on 4 vCPUs (AMD EPYC).", "Our DFT code, r²SCAN+U+rVV10 search for the lowest filling of the orbitals, 2 runs (20 atoms, 8 k-points, spin-polarised, light settings): 21 to 86 s each on 4 vCPUs (AMD EPYC)."]}}], "notes_on_the_results": {"notes": ["In the calculated order, spins are parallel out to 3.42 Å, and opposed in all of the Fe–Fe pairs at 4.68 Å and in all at 5.80 Å. The real crystal's pattern can be another.", "It isn't an altermagnet, since a translation takes one spin's atoms to the other's, which makes the two spins' bands the same at every k-point. None of the orders that were searched is one.", "The remaining notes are on the crystal's structure and ground state.", "The crystal's relaxation moved far from the starting structure.", "The crystal's relaxation began in space group P-1 with 10 atoms in the primitive cell, and ended within 0.03 Å of the higher symmetry of space group C2/m.", "The crystal lies 77 meV per atom above another structure of this formula, one built by analogy with a form of TlMnCl₃, in space group Pnma."]}}